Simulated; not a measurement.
{"formula": "Sr7Mn4O13", "space_group": "P2_1/c", "property": "effective masses", "method": {"name": "r²SCAN+U without spin–orbit coupling or phonons, as the bare bands' conductivity masses, averaged over each edge's carriers at 300 K", "program": "The DFT code and BoltzTraP2 26.3.1"}, "notes": ["A carrier's mass is the harmonic mean over directions.", "The distance to the next band is the least at one k-point, among the states within 0.1 eV of the edge.", "The moments are held in their order, which a real crystal may have lost at 300 K. Another order, even of nearly the same energy, can halve or double a heavy mass.", "Values are capped at 50 mₑ. A heavier mass is only rough, and the interpolation's noise can make it far too light.", "These masses can depend strongly on the U, and with the same U two codes differed by a quarter in one of our tests. Real carriers in such a crystal may hop as small polarons, which are left out.", "Coordinates of k are in the reciprocal axes of the conventional cell.", "The remaining notes are on the crystal's structure and ground state.", "In our tests on oxides, the gap in r²SCAN with a U missed measured ones by 0.5 eV on average, and was about as often too wide as too narrow.", "r²SCAN+U can choose the wrong magnetic order, or give one to a crystal that really has none."], "caution": "Some of these results are doubtful; see the notes after them.", "values": {"electron_mass_mₑ": 9.4, "electron_masses_by_direction_mₑ": {"at 17° from c": 4.1, "at 17° from the normal to the bc plane": 15, "along b": "over 50"}, "electron_density_of_states_mass_mₑ": 8.0, "effective_density_of_conduction_states_at_300_K_per_cm3": 5.7e+20, "conduction_bottom_at": "zone-boundary point k = (0.5, 0, 0)", "distance_to_the_next_conduction_band_of_its_spin_eV": 0.0, "hole_mass_mₑ": 38, "hole_masses_by_direction_mₑ": {"along c": 16, "along b": "over 50", "normal to the bc plane": "over 50"}, "hole_density_of_states_mass_mₑ": 16, "effective_density_of_valence_states_at_300_K_per_cm3": 1.7e+21, "valence_top_at": "zone-boundary point k = (0.5, 0.5, 0)", "distance_to_the_next_valence_band_of_its_spin_eV": 0.0}, "structure": {"cell": {"a": 6.864, "b": 9.801, "c": 10.085, "beta": 94.28}, "sites": [["Sr", "2a", 0, 0, 0], ["Sr", "4e", 0.1634, 0.1407, 0.3017], ["Sr", "4e", 0.336, 0.011, 0.6616], ["Sr", "4e", 0.4938, 0.1782, 0.0372], ["Mn", "4e", 0.0747, 0.6649, 0.9236], ["Mn", "4e", 0.2688, 0.6768, 0.7203], ["O", "2c", 0, 0, 0.5], ["O", "4e", 0.0046, 0.6064, 0.7275], ["O", "4e", 0.1608, 0.2461, 0.544], ["O", "4e", 0.1727, 0.6733, 0.3331], ["O", "4e", 0.3386, 0.5904, 0.9157], ["O", "4e", 0.3453, 0.5281, 0.6222], ["O", "4e", 0.4974, 0.2284, 0.2993]], "relaxed_in": "r²SCAN+U (U = 1.7 eV on Mn)", "starting_structure": "a calculated one from the Materials Project"}, "ground_state": {"method": "r²SCAN+U", "program": "dft", "energy_above_hull_meV_per_atom": 25, "magnetic_order": "antiferromagnetic"}, "notes_on_the_results": {"notes": ["The conduction band comes within 0.02 eV of its bottom at the zone-boundary point k = (0.5, 0.5, 0) too.", "Electrons, whose edge lies at the zone-boundary point k = (0.5, 0, 0): 4.13 mₑ at 17° from c, 14.9 at 17° from the normal to the bc plane and 92 along b, with a harmonic mean of 9.38. Their band comes within 0.02 eV of that edge at the zone-boundary point k = (0.5, 0.5, 0), where the gap counts as direct. Their density-of-states mass, with all bands and valleys, is 8.00 mₑ. At the edge's own wavevector, the next band of its spin lies 0.19 eV higher. Among the states within 0.1 eV of the edge, that vertical distance falls to zero.", "Holes, whose edge lies at the zone-boundary point k = (0.5, 0.5, 0): 16.1 mₑ along c, 120 along b and 130 normal to the bc plane, with a harmonic mean of 38.3. Their density-of-states mass, with all bands and valleys, is 16.5 mₑ. At the edge's own wavevector, the next band of its spin lies 0.04 eV lower. Among the states within 0.1 eV of the edge, that vertical distance falls to zero."], "on_the_method": {"known_error": "We have no test on magnets or on bands as narrow as its electrons' and holes', whose masses depend strongly on the functional and the U, and whose real carriers often hop as small polarons."}}, "run_times": {"this_property": ["r²SCAN+U single point with band energies, 8 runs (48 atoms, 60 k-points, spin-polarised): from 1.7 min (bands at 1 k-point) to 12 min (bands at 160 k-points) on 16 vCPUs (AMD EPYC), summing to 45 min.", "BoltzTraP2, band interpolation and Boltzmann transport (48 atoms, 16 bands, 212 irreducible k-points): 4 s on 4 vCPUs (AMD EPYC).", "Together these used 12 vCPU-hours."]}}